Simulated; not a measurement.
{"formula": "Ba2SnO4", "space_group": "I4/mmm", "property": "band gap under pressure", "method": {"name": "r²SCAN, from cells of slightly less and more volume with the shape and atoms relaxed, at 0 K", "program": "dft", "known_error": "In our tests of r²SCAN on nine mostly stiff crystals without moments, the gap's dE/d ln V was on average 1.0 eV from the measured one and its dE/dP 7 meV per GPa, though a soft crystal's error per GPa can be many times that."}, "notes": ["The slopes leave out spin–orbit coupling, which can change them.", "The remaining notes are on the crystal's structure and ground state.", "The gap in r²SCAN is typically 20 to 30% too narrow, by our tests."], "structure": {"cell": {"a": 4.159, "c": 13.311}, "sites": [["Ba", "4e", 0, 0, 0.3538], ["Sn", "2a", 0, 0, 0], ["O", "4c", 0, 0.5, 0], ["O", "4e", 0, 0, 0.1552]], "relaxed_in": "r²SCAN", "starting_structure": "a measured one from the Crystallography Open Database"}, "values": {"gap_slope_with_pressure_meV_per_GPa": 67.4, "gap_slope_with_log_volume_eV": -7.41, "least_direct_gap_slope_with_log_volume_eV": -8.39, "hydrostatic_bulk_modulus_GPa": 110}, "ground_state": {"method": "r²SCAN", "program": "dft", "energy_above_hull_meV_per_atom": 0, "band_gap_eV": 3.45, "band_gap_with_spin_orbit_eV": 3.45, "magnetic_order": "none"}, "notes_on_the_results": {"notes": ["With 2% less and more volume (steps of 0.02 in ln V), and the shape and atoms relaxed, the pressure changes by +2.32 and −2.08 GPa, which is a bulk modulus of 110 GPa. Each 1% of volume changes a by 0.35% and c by 0.30%.", "The r²SCAN gap changes by +151 meV when squeezed and by −145 meV when stretched, so dE/d ln V is −7.41 eV and dE/dP is 67.4 meV per GPa.", "The least direct gap changes by +172 meV when squeezed and by −164 meV when stretched, so its dE/d ln V is −8.39 eV and its dE/dP is 76.3 meV per GPa."]}, "run_times": {"this_property": ["r²SCAN relaxation in a fixed cell, 5 runs (7 atoms, 400 k-points): from 24 s (3 steps) to 37 s (4 steps) on 4 vCPUs, summing to 2.6 min.", "r²SCAN single point with band energies, 3 runs (7 atoms): from 7 s (72 k-points, bands at 41 k-points) to 8 s (100 k-points, bands at 41 k-points) on 4 vCPUs (Intel Xeon), summing to 22 s.", "Together these used 12 vCPU-minutes."]}}